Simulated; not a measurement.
{"formula": "Sn2SiF8", "space_group": "C2/m", "property": "band gap under pressure", "method": {"name": "r²SCAN+rVV10, from cells of slightly less and more volume with the shape and atoms relaxed, at 0 K", "program": "dft", "known_error": "In our tests of r²SCAN on nine mostly stiff crystals without moments, the gap's dE/d ln V was on average 1.0 eV from the measured one and its dE/dP 7 meV per GPa, though a soft crystal's error per GPa can be many times that."}, "notes": ["Its molecules, chains or layers are only weakly bound to one another, so the modulus, and any slope per GPa, is rough.", "The slopes leave out spin–orbit coupling, which can change them.", "The remaining notes are on the crystal's structure and ground state.", "The gap of a halide in r²SCAN+rVV10 is typically 25 to 35% too narrow, by our tests."], "caution": "Some of these results are doubtful; see the notes after them.", "values": {"gap_slope_with_pressure_meV_per_GPa": -78.9, "gap_slope_with_log_volume_eV": 1.69, "least_direct_gap_slope_with_log_volume_eV": 1.83, "hydrostatic_bulk_modulus_GPa": 21.4}, "structure": {"cell": {"a": 9.363, "b": 6.965, "c": 5.282, "beta": 105.7}, "sites": [["Sn", "4i", 0.3515, 0, 0.7142], ["Si", "2a", 0, 0, 0], ["F", "4i", 0.1092, 0, 0.7936], ["F", "4i", 0.402, 0, 0.1254], ["F", "8j", 0.1086, 0.1716, 0.1867]], "relaxed_in": "r²SCAN+rVV10", "starting_structure": "a calculated one from the Alexandria database"}, "ground_state": {"method": "r²SCAN+rVV10", "program": "dft", "energy_above_hull_meV_per_atom": 24, "band_gap_eV": 4.58, "band_gap_with_spin_orbit_eV": 4.55, "magnetic_order": "none"}, "notes_on_the_results": {"notes": ["With 2% less and more volume (steps of 0.02 in ln V), and the shape and atoms relaxed, the pressure changes by +0.48 and −0.37 GPa, which is a bulk modulus of 21.4 GPa. Each 1% of volume changes a by 0.15%, b by 0.05% and c by 0.80%, and the angles too.", "The r²SCAN+rVV10 gap changes by −35 meV when squeezed and by +33 meV when stretched, so dE/d ln V is 1.69 eV and dE/dP is −78.9 meV per GPa.", "The least direct gap changes by −38 meV when squeezed and by +35 meV when stretched, so its dE/d ln V is 1.83 eV and its dE/dP is −85.3 meV per GPa.", "Its elastic constants didn't settle whether the structure is mechanically stable, and these results are for it with its symmetry kept."]}, "run_times": {"this_property": ["r²SCAN+rVV10 relaxation in a fixed cell, 9 runs (11 atoms, 256 k-points): from 7 s (1 step) to 27 s (2 steps) on 16 vCPUs (AMD EPYC), summing to 2.2 min.", "r²SCAN+rVV10 single point with band energies, 3 runs (11 atoms, 60 k-points): from 6 s (bands at 72 k-points) to 6 s (bands at 70 k-points) on 16 vCPUs (AMD EPYC), summing to 18 s.", "Together these used 39 vCPU-minutes."]}}